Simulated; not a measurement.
{"formula": "CaSi2", "space_group": "I4_1/amd", "property": "surface energy and work function", "of": {"face": "(1 1 2)", "termination": "Si, with Ca at 0.47 Å beneath it as cut"}, "method": {"name": "r²SCAN on a slab", "program": "dft", "known_error": "In our r²SCAN tests, work functions were 0.2 eV too low on average and up to 0.7 (37 faces of 16 crystals), and five elements' mean surface energies within 21% of measurement; compounds' are untested."}, "notes": ["The surface stress is rough: in our test on one face of a metal, it went from 0.8 to 1.9 N/m with the mesh and the thickness.", "The cut breaks 26.9 Ca–Si (3.09 to 3.22 Å) and 4.5 Si–Si (2.39 Å) bonds per nm², for the two new faces together.", "The slab is bare and stoichiometric. A learned potential (PET-OMat) chose its cut and starting positions, from which r²SCAN relaxed it. A reconstruction may have been missed, and no other thickness was tried.", "The remaining notes are on the crystal's structure and ground state.", "A real form can lie above another if it is made at high pressure or temperature. DFT can also misrank two forms, as r²SCAN puts rutile above anatase, and hcp Co above bcc."], "structure": {"origin_choice": 2, "cell": {"a": 4.261, "c": 13.516}, "sites": [["Ca", "4a", 0, 0.75, 0.125], ["Si", "8e", 0, 0.25, 0.2902]], "relaxed_in": "r²SCAN", "starting_structure": "a calculated one from the Materials Project", "slab": {"atoms": 30, "thickness_A": 13.8, "surface_cell": {"a": 6.03, "b": 7.4, "gamma": 90.0}}}, "values": {"surface_energy_J_per_m2": 0.66, "work_function_eV": 3.96, "tensile_surface_stress_averaged_over_directions_N_per_m": 1.4, "outer_atoms_move_out_from_slab_middle_A": {"Si": 0.01}}, "ground_state": {"method": "r²SCAN", "program": "dft", "energy_above_hull_meV_per_atom": 24, "magnetic_order": "none"}, "notes_on_the_results": {"notes": ["The remaining notes are on the crystal's structure and ground state.", "The crystal lies 24 meV per atom above another structure of this formula, one from the Materials Project in space group R-3m."]}, "run_times": {"this_property": ["The learned potential PET-OMat, first guess at the structure, which DFT may not use (6 atoms): 9 s on 4 vCPUs (AMD EPYC).", "The learned potential PET-OMat, screening and relaxations of candidate slabs, 3 runs (at most 112 atoms): from 30 s (1 face) to 2.4 min (12 faces) on 16 vCPUs (AMD EPYC), summing to 3.5 min.", "r²SCAN relaxation in a fixed cell, 5 runs (cell with vacuum): from 18 s (24 atoms, 36 k-points, 4 steps) to 32 s (24 atoms, 45 k-points, 6 steps) on 16 vCPUs (AMD EPYC), summing to 2.1 min.", "r²SCAN single point, 7 runs: from 14 s (12 atoms, 810 k-points) to 46 s (24 atoms, 104 k-points, cell with vacuum) on 16 vCPUs (AMD EPYC), summing to 3.1 min.", "r²SCAN single point, 2 runs (6 atoms): 49 s (1,728 k-points) and 54 s (1,664 k-points) on 4 vCPUs (AMD EPYC).", "Together these used 2.5 vCPU-hours.", "These runs were for 5 cuts of its faces together."]}}